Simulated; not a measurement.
{"series": "The ions of Mo(EtCp)2Hₙ, in the gas", "what_changes": "the number of H ligands, n", "about": "These values are gathered from the members' own records, and the series may have further members that aren't given here. A pair of members is compared in the methods that have both. The methods disagree on it if two put it in opposite orders, each by more than any stated margin, and it's otherwise too close to tell if one is within that margin. Signs are counted likewise. A percentage is null where the mean size is within the margin. Agreement between methods doesn't show that they're right.", "quantities": [{"quantity": "the vertical ionisation energy, in eV", "methods_and_checks": ["Single points in PySCF, in a triple-zeta basis with diffuse functions (quadruple zeta for CCSD(T)), on ωB97X-D3(BJ) structures, with a shared spin–orbit shift and, unless the value is vertical, zero-point energy. A member may never have been made. The check that follows covers only the members that are marked as within it. On 24 measured vertical ionisation energies of transition metals' compounds (d⁰ and d¹⁰ halides and oxides, metallocenes and two carbonyls), ωB97M-V is off by a mean of 0.22 eV (2.3%), which passes the limit of 5% that was set beforehand, as do its trends."], "members": [{"member": "Mo(EtCp)2", "note": "It's within the check.", "ωB97M-V": 5.77, "PBE0-D3(BJ)": 5.69, "r²SCAN-D4": 5.75, "B2GP-PLYP-D3(BJ)": 5.82}, {"member": "Mo(EtCp)2H", "ωB97M-V": 5.98, "PBE0-D3(BJ)": 5.91, "r²SCAN-D4": 5.94, "B2GP-PLYP-D3(BJ)": 6.03}, {"member": "Mo(EtCp)2H2", "ωB97M-V": 6.13, "PBE0-D3(BJ)": 6.07, "r²SCAN-D4": 6.08, "B2GP-PLYP-D3(BJ)": 6.19}], "agreement": {"margin": 0.05, "all methods": {"on_each_member's_sign": {"agree": 3, "disagree": 0}, "on_each_pair's_order": {"agree": 3, "disagree": 0}}, "PBE0-D3(BJ) against ωB97M-V": {"on_each_member's_sign": {"agree": 3, "disagree": 0}, "on_each_pair's_order": {"agree": 3, "disagree": 0}, "mean_difference": -0.07, "mean_absolute_difference_as_percent_of_the_mean_size": 1.2, "mean_absolute_difference_in_changes_between_members_as_percent_of_their_mean_size": 5.6}, "r²SCAN-D4 against ωB97M-V": {"on_each_member's_sign": {"agree": 3, "disagree": 0}, "on_each_pair's_order": {"agree": 3, "disagree": 0}, "mean_difference": -0.0367, "mean_absolute_difference_as_percent_of_the_mean_size": 0.6, "mean_absolute_difference_in_changes_between_members_as_percent_of_their_mean_size": 8.3}, "B2GP-PLYP-D3(BJ) against ωB97M-V": {"on_each_member's_sign": {"agree": 3, "disagree": 0}, "on_each_pair's_order": {"agree": 3, "disagree": 0}, "mean_difference": 0.0533, "mean_absolute_difference_as_percent_of_the_mean_size": 0.9, "mean_absolute_difference_in_changes_between_members_as_percent_of_their_mean_size": 2.8}}}, {"quantity": "the adiabatic ionisation energy, in eV", "methods_and_checks": ["Single points in PySCF, in a triple-zeta basis with diffuse functions (quadruple zeta for CCSD(T)), on ωB97X-D3(BJ) structures, with a shared spin–orbit shift and, unless the value is vertical, zero-point energy. A member may never have been made. Each ion has the lowest form that any start reached. Other isomers weren't searched for, and may lie lower. The check that follows covers only the members that are marked as within it. On 23 measured adiabatic ionisation energies of transition metals' compounds (small oxides, carbonyls, Cp compounds and three monofluorides), ωB97M-V is off by a mean of 0.22 eV (2.9%), which passes the limit of 5% that was set beforehand, as do its trends."], "members": [{"member": "Mo(EtCp)2", "note": "It's within the check.", "ωB97M-V": 5.65, "PBE0-D3(BJ)": 5.59, "r²SCAN-D4": 5.63, "B2GP-PLYP-D3(BJ)": 5.7}, {"member": "Mo(EtCp)2H", "note": "The methods disagree on the spin of Mo(EtCp)2H⁺: the singlet is lower in B2GP-PLYP-D3(BJ), by up to 0.21 eV. The relaxed Mo(EtCp)2H⁺ is taken as the triplet in every method.", "ωB97M-V": 5.81, "PBE0-D3(BJ)": 5.76, "r²SCAN-D4": 5.78, "B2GP-PLYP-D3(BJ)": 5.86}, {"member": "Mo(EtCp)2H2", "ωB97M-V": 5.95, "PBE0-D3(BJ)": 5.87, "r²SCAN-D4": 5.89, "B2GP-PLYP-D3(BJ)": 6.01}], "agreement": {"margin": 0.05, "all methods": {"on_each_member's_sign": {"agree": 3, "disagree": 0}, "on_each_pair's_order": {"agree": 3, "disagree": 0}}, "PBE0-D3(BJ) against ωB97M-V": {"on_each_member's_sign": {"agree": 3, "disagree": 0}, "on_each_pair's_order": {"agree": 3, "disagree": 0}, "mean_difference": -0.0633, "mean_absolute_difference_as_percent_of_the_mean_size": 1.1, "mean_absolute_difference_in_changes_between_members_as_percent_of_their_mean_size": 10.0}, "r²SCAN-D4 against ωB97M-V": {"on_each_member's_sign": {"agree": 3, "disagree": 0}, "on_each_pair's_order": {"agree": 3, "disagree": 0}, "mean_difference": -0.0367, "mean_absolute_difference_as_percent_of_the_mean_size": 0.6, "mean_absolute_difference_in_changes_between_members_as_percent_of_their_mean_size": 13.3}, "B2GP-PLYP-D3(BJ) against ωB97M-V": {"on_each_member's_sign": {"agree": 3, "disagree": 0}, "on_each_pair's_order": {"agree": 3, "disagree": 0}, "mean_difference": 0.0533, "mean_absolute_difference_as_percent_of_the_mean_size": 0.9, "mean_absolute_difference_in_changes_between_members_as_percent_of_their_mean_size": 3.3}}}, {"quantity": "the adiabatic electron affinity, in eV", "methods_and_checks": ["Single points in PySCF, in a triple-zeta basis with diffuse functions (quadruple zeta for CCSD(T)), on ωB97X-D3(BJ) structures, with a shared spin–orbit shift and, unless the value is vertical, zero-point energy. A member may never have been made. Each ion has the lowest form that any start reached. Other isomers weren't searched for, and may lie lower. The check that follows covers only the members that are marked as within it. On 36 measured adiabatic electron affinities of transition metals' compounds (mostly oxides and carbonyls, with only two halides), ωB97M-V is off by a mean of 0.20 eV (9.8%), which passes the limit of 12% that was set beforehand, as do its trends."], "members": [{"member": "Mo(EtCp)2", "note": "It's within the check.", "ωB97M-V": 0.47, "PBE0-D3(BJ)": 0.5, "r²SCAN-D4": 0.53, "B2GP-PLYP-D3(BJ)": 0.79}, {"member": "Mo(EtCp)2H", "ωB97M-V": 0.61, "PBE0-D3(BJ)": 0.6, "r²SCAN-D4": 0.66, "B2GP-PLYP-D3(BJ)": 0.85}, {"member": "Mo(EtCp)2H2", "note": "In ωB97M-V the anion lies above the neutral and a free electron, so it's at best metastable.", "ωB97M-V": -0.5, "PBE0-D3(BJ)": -0.57, "r²SCAN-D4": -0.4, "B2GP-PLYP-D3(BJ)": -0.72}], "agreement": {"margin": 0.05, "all methods": {"on_each_member's_sign": {"agree": 3, "disagree": 0}, "on_each_pair's_order": {"agree": 3, "disagree": 0}}, "PBE0-D3(BJ) against ωB97M-V": {"on_each_member's_sign": {"agree": 3, "disagree": 0}, "on_each_pair's_order": {"agree": 3, "disagree": 0}, "mean_difference": -0.0167, "mean_absolute_difference_as_percent_of_the_mean_size": 7.0, "mean_absolute_difference_in_changes_between_members_as_percent_of_their_mean_size": 9.0}, "r²SCAN-D4 against ωB97M-V": {"on_each_member's_sign": {"agree": 3, "disagree": 0}, "on_each_pair's_order": {"agree": 3, "disagree": 0}, "mean_difference": 0.07, "mean_absolute_difference_as_percent_of_the_mean_size": 13.3, "mean_absolute_difference_in_changes_between_members_as_percent_of_their_mean_size": 4.5}, "B2GP-PLYP-D3(BJ) against ωB97M-V": {"on_each_member's_sign": {"agree": 3, "disagree": 0}, "on_each_pair's_order": {"agree": 3, "disagree": 0}, "mean_difference": 0.113, "mean_absolute_difference_as_percent_of_the_mean_size": 49.4, "mean_absolute_difference_in_changes_between_members_as_percent_of_their_mean_size": 48.6}}}, {"quantity": "the peak of the total cross section for ionisation by electrons, in Å²", "methods_and_checks": ["The binary-encounter-Bethe (BEB) model, on PySCF's Hartree–Fock orbitals with its threshold moved to DFT's ionisation energy, or on G₀W₀'s levels from ωB97X-D3(BJ). Both have core potentials beyond Ne. On 1 measured peak cross section of a transition metal's compound, BEB on Hartree–Fock's levels is off by 0.30 Å² (2.0%), but that is too few to judge."], "members": [{"member": "Mo(EtCp)2", "BEB on Hartree–Fock's levels": 37.8, "BEB on G₀W₀'s levels": 44.4}, {"member": "Mo(EtCp)2H", "BEB on Hartree–Fock's levels": 38.1, "BEB on G₀W₀'s levels": 44.6}, {"member": "Mo(EtCp)2H2", "BEB on Hartree–Fock's levels": 38.9, "BEB on G₀W₀'s levels": 44.8}], "agreement": {"BEB on G₀W₀'s levels against BEB on Hartree–Fock's levels": {"on_each_member's_sign": {"agree": 3, "disagree": 0}, "on_each_pair's_order": {"agree": 3, "disagree": 0}, "mean_difference": 6.33, "mean_absolute_difference_as_percent_of_the_mean_size": 16.6, "mean_absolute_difference_in_changes_between_members_as_percent_of_their_mean_size": 63.6}}}, {"quantity": "the mean static electronic polarisability, in Å³", "methods_and_checks": ["ωB97M-V without its VV10 term, in PySCF, with all electrons in x2c-TZVPPall and diffuse functions. The polarisability is the electronic part alone, from the dipole in small static fields. The check that follows covers only the members that are marked as within it. On 16 measured polarisabilities (of hydrides, halides, three metallocenes and OsO4), ωB97M-V is off by a mean of 0.31 Å³ (3.6%), which passes the limit of 6% that was set beforehand, as do its trends."], "members": [{"member": "Mo(EtCp)2", "ωB97M-V": 27.6}, {"member": "Mo(EtCp)2H", "ωB97M-V": 28.1}, {"member": "Mo(EtCp)2H2", "ωB97M-V": 27.9}]}]}